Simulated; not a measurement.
{"formula": "Ag5BiS6", "space_group": "C2/m", "property": "relaxed structure and formation energy", "method": {"name": "r²SCAN", "program": "dft", "known_error": "On compounds other than oxides and halides in our tests, it missed measured formation enthalpies by 0.06 eV per atom and volumes by 1.6% on average. Its competing phases and elements may have used any of our builds. Put on one zero, their energies agreed within 0.13 meV per atom in nine of ten, but about one magnetic run in fifty ended in another state."}, "notes": ["A learned potential took the relaxation's first steps, and DFT finished it. No distortion of lower symmetry was looked for, except any that an order of spins or orbitals brings, so the crystal may be unstable against one.", "The values with spin–orbit coupling rest on a further run, with no atom moved. All the others leave it out. In our tests on four compounds of Pb, formation energies lay 0.12 eV per atom below measured enthalpies on average without the coupling, and 0.03 below with it.", "The hull is built from a list of measured and predicted phases of these elements, in the same method. Most of those were relaxed by a learned potential and then loosely by DFT, which in a few left the potential's cell as it was.", "In our tests the cohesive energies of 22 transition metals missed by 0.4 eV per atom on average, and a compound carries its elements' errors in proportion.", "Without spin–orbit coupling, which lowers free atoms of Tl, Pb, Bi and Po, the cohesive energy is too high.", "The states at the Fermi level are averaged over about 0.1 eV.", "A label such as Ag1 counts that element's sites, in the structure's order.", "The formation energy is relative to fcc Ag, rhombohedral Bi and orthorhombic S₈.", "Our list of phases has no other structure of this formula, so none was compared."], "values": {"formation_energy_eV_per_atom": -0.105, "energy_above_hull_meV_per_atom": 70, "cohesive_energy_eV_per_atom": 2.97, "band_gap_eV": 0.0, "states_at_fermi_level_per_eV_per_atom": 0.44, "unenhanced_sommerfeld_coefficient_mJ_per_K2_per_mol_of_atoms": 1.03, "density_g_per_cm3": 6.41, "volume_Å3_per_atom": 20.32, "magnetic_order": "none", "formation_energy_with_spin_orbit_eV_per_atom": -0.08, "band_gap_with_spin_orbit_eV": 0.0, "states_at_fermi_level_with_spin_orbit_per_eV_per_atom": 0.44, "dimensions_of_bonding": 3, "is_polar": false, "nearest_neighbours_Å": {"Ag–S": 2.49, "Bi–S": 2.77}, "neighbours": {"Ag1": "6 S (4 at 2.51 and 2 at 3.08 Å) [AgS₆ octahedron, uneven bonds, angles 84 to 96°]", "Ag2": "6 S (2 at 2.49, 2 at 2.53 and 2 at 3.33 Å)", "Ag3": "6 S (2 at 2.52, 2 at 2.77 and 2 at 2.88 Å) [AgS₆ octahedron, uneven bonds, angles 83 to 100°]", "Bi": "6 S (2 at 2.77 and 4 at 2.81 Å) [BiS₆ octahedron, angles 81 to 99°]", "S1": "5 Ag (2 at 2.49, 2 at 2.77 and 1 at 3.08 Å) and 1 Bi at 2.77 Å", "S2": "5 Ag (3 at 2.51 to 2.53, 1 at 2.88 and 1 at 3.33 Å) and 1 Bi at 2.81 Å"}, "shortest_distances_of_other_pairs_Å": {"Ag–Ag": 3.57, "Ag–Bi": 3.76}, "lowest_mixture_of_other_formulas": [{"formula": "AgS2", "space_group": "Pa-3", "share_of_atoms": 0.333, "formation_energy_eV_per_atom": -0.08, "structure_is_by_analogy": true}, {"formula": "Ag2S", "space_group": "Cmcm", "share_of_atoms": 0.333, "formation_energy_eV_per_atom": -0.125, "structure_is_from": "the Materials Project"}, {"formula": "AgBiS2", "space_group": "P3_121", "share_of_atoms": 0.333, "formation_energy_eV_per_atom": -0.32, "structure_is_from": "our own calculations"}], "energy_above_that_mixture_meV_per_atom": 70}, "structure": {"cell": {"a": 6.978, "b": 11.11, "c": 6.906, "beta": 114.39}, "sites": [["Ag", "2a", 0, 0, 0], ["Ag", "4g", 0, 0.3326, 0], ["Ag", "4h", 0, 0.1606, 0.5], ["Bi", "2d", 0, 0.5, 0.5], ["S", "4i", 0.2932, 0, 0.7674], ["S", "8j", 0.1875, 0.1652, 0.2565]], "relaxed_in": "r²SCAN", "before_relaxation": {"source": "a calculated one from the Alexandria database", "space_group": "C2/m", "cell": {"a": 7.108, "b": 11.194, "c": 7.009, "beta": 115.45}, "sites": [["Ag", "2a", 0, 0, 0], ["Ag", "4g", 0, 0.3316, 0], ["Ag", "4h", 0, 0.1594, 0.5], ["Bi", "2d", 0, 0.5, 0.5], ["S", "4i", 0.2996, 0, 0.7668], ["S", "8j", 0.1811, 0.1644, 0.2601]]}}, "notes_on_the_results": {"notes": ["Through their 6 S, Ag1 and Ag2 each share edges with 10 Ag and 2 Bi, and corners with 4 Ag (Ag–S–Ag 162 to 172°) and 2 Bi. Through its 6 S, Ag3 shares edges with 9 Ag and 3 Bi, and corners with 6 Ag (Ag–S–Ag 162 to 172°). Through its 6 S, Bi shares edges with 12 Ag, and corners with 6 Ag.", "No lower state came from starting with parallel or opposed spins."]}, "run_times": {"relaxation_and_ground_state": ["The learned potential PET-MAD, first guess at the structure, which DFT may not use (12 atoms): 13 s on 4 vCPUs (AMD EPYC).", "r²SCAN single point, 2 runs (12 atoms): 20 s (150 k-points, light settings) and 37 s (32 k-points, spin-polarised) on 4 vCPUs (Intel Xeon).", "r²SCAN single point, 9 runs (12 atoms): from 10 s to 29 s (both of those: 150 k-points, spin-polarised, light settings) on 16 vCPUs (Intel Xeon), summing to 2.4 min.", "r²SCAN relaxation (12 atoms, 160 k-points, 6 steps): 19 s on 16 vCPUs (Intel Xeon).", "r²SCAN single point with band energies (12 atoms, 192 k-points, bands at 272 k-points): 27 s on 16 vCPUs (Intel Xeon).", "r²SCAN single point with density of states (12 atoms, 84 k-points, 672-point k-mesh for the density of states): 25 s on 16 vCPUs (Intel Xeon).", "r²SCAN+SOC single point with density of states (12 atoms, 84 k-points, 672-point k-mesh for the density of states): 62 s on 16 vCPUs (Intel Xeon).", "Together these used 79 vCPU-minutes."]}}